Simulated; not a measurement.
{"formula": "MoPd4Pt5", "space_group": "P4/mmm", "property": "optical response and colour of a metal", "method": {"name": "r²SCAN", "program": "dft", "known_error": "In our tests on 21 metals, its reflectance near 633 nm missed the measured one by 4 percentage points in the median, but by 19 to 28 in copper, TiN and AuAl₂, and in an earlier test by 38 in VN."}, "notes": ["The spectrum is that of independent particles, without local fields or spin–orbit coupling. The free electrons' damping isn't calculated, but taken as 0.1 eV. The transitions between bands are smeared by 0.1 eV, and their lifetimes, which would smooth peaks and dips, are left out.", "A reflectance is a flat surface's at normal incidence, and the colour is that of its mirror reflection in daylight. They and ε are means over polarisations. The film is free-standing and has that mean ε, and the sunlight is AM1.5G. The sphere is far smaller than the wavelength, and a value for a range is a mean over photon energy.", "The lowest plasmon is taken as the first energy at which ε₁ rises through zero with an ε₂ under 2, or under 5 if that zero is sharp."], "values": {"unscreened_plasma_energy_of_free_electrons_eV": 6.01, "least_unscreened_plasma_energy_over_polarisations_eV": 3.74, "polarisation_of_plasmon_and_onset": "across c", "lowest_plasmon_eV": null, "interband_onset_eV": null, "reflectance_percent": {"450 nm": 68, "550 nm": 73, "633 nm": 75, "650 nm": 76}, "permittivity_at_633_nm": {"ε1": -21, "ε2": 23}, "interband_ε2": {"0.5 eV": 190, "0.75 eV": 88, "1 eV": 60, "1.25 eV": 45, "1.5 eV": 33, "2 eV": 22, "3 eV": 13, "5 eV": 5.3}, "plasmonic_quality_−ε1/ε2_at_633_nm": 0.89, "colour_CIELAB": {"L*": 88, "a*": 0, "b*": 3, "C*": 3}, "sunlight_absorbed_by_an_opaque_piece_percent": 22, "daylight_through_a_10_nm_film_percent": 17, "width_of_hyperbolic_range_eV": 0.0, "absorption_of_a_small_sphere_in_water_um2_per_um3": {"400 to 700 nm": 11, "700 to 1350 nm": 2.2}, "mean_interband_ε2_from_800_to_2500_nm": 71}, "structure": {"cell": {"a": 2.76, "c": 19.794}, "sites": [["Mo", "1a", 0, 0, 0], ["Pd", "2g", 0, 0, 0.2007], ["Pd", "2g", 0, 0, 0.4009], ["Pt", "1d", 0.5, 0.5, 0.5], ["Pt", "2h", 0.5, 0.5, 0.0964], ["Pt", "2h", 0.5, 0.5, 0.3014]], "relaxed_in": "r²SCAN", "starting_structure": "a calculated one from the Alexandria database"}, "ground_state": {"method": "r²SCAN", "program": "dft", "energy_above_hull_meV_per_atom": 25, "magnetic_order": "none"}, "notes_on_the_results": {"notes": ["The free electrons' plasma energy is 6.01 eV (6.9 across c and 3.7 along c). The plasmon is given for light polarised across c, where the crystal conducts best. That polarisation's ε₁ first rises through zero at 8.28 eV, but with an ε₂ of 2.9 that is too damped to count as a plasmon. With such a loss a zero counts only if its width is under a fifth of its energy, and this one's width is more than that energy. That polarisation has no plasmon up to 24 eV.", "For light polarised across c, the ε₂ of the transitions between bands is already over 1 at 0.3 eV, the lowest energy that is looked at, so no onset is given.", "The absorption of a small sphere of it in water has no strong, clear peak between 0.5 and 5 eV, but rises to 101 μm² per μm³ by 5 eV. The sphere's plasmon needs ε₁ near −3.5 and a small ε₂.", "From 7.92 eV to 8 eV, the highest that is looked at, ε₁ is negative for one polarisation and positive for another. But to count as hyperbolic it has to be larger in size than ε₂ in both, and no such range is 0.05 eV wide. Within that stretch it comes nearest at 7.99 eV, where ε is −0.29 + 2.9i across c and 0.09 + 2.8i along c."]}, "run_times": {"this_property": ["r²SCAN single point with independent-particle optics (10 atoms, 484 k-points, 242-point k-mesh for the optics, 190 bands, k·p interpolation between the k-points): 2.1 min on 4 vCPUs (AMD EPYC)."]}}